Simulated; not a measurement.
{"formula": "Na2PuO2Cl4", "space_group": "C2/m", "property": "refractive index and optical absorption", "method": {"name": "r²SCAN by independent particles, moved to HSE06's gap, without excitons, local fields, phonons or spin–orbit coupling", "program": "dft", "known_error": "We have no test on magnets, and in our tests on 54 other crystals with direct gaps over 1.2 eV, it missed the refractive index measured below the gap by 3% on average."}, "notes": ["In a magnet one shift for all transitions is crude, and those within an ion's own shell, which colour many such crystals, are missing. With Pu, spin–orbit coupling could lower the edge by anything from almost nothing to about 1.2 eV, and no value from this spectrum is corrected for that. If p, d or f levels of Pu form a band edge, spin–orbit coupling mixes them, which can brighten a weak or forbidden transition, though not one that parity forbids, and can shrink the spread between polarisations. r²SCAN misplaces the f levels of Pu, so the transitions from or to them are unreliable.", "Spin–orbit coupling, which is left out, splits a partly filled f shell, and may change the gap and this spectrum markedly.", "The onsets share the error of HSE06's gap. We have no test on such magnets, and in our tests on four magnetic dioxides of actinides HSE06 missed the measured gap by 0.3 eV on average.", "Coordinates of k are in the reciprocal axes of the conventional cell.", "The remaining notes are on the crystal's structure and ground state.", "A partly filled 5f shell has several states in r²SCAN, and a calculation can end in one that is up to 0.1 eV per atom above the lowest, with another gap and another ranking of the magnetic orders.", "r²SCAN puts the filled 5f levels of plutonium too high and the empty ones too low, so the real gap may be much wider than r²SCAN's, as it was by 1.5 to 2 eV in our tests of three dioxides.", "r²SCAN can choose the wrong magnetic order, or give one to a crystal that really has none."], "caution": "The crystal's structure or ground state is in some doubt; see the notes after the results.", "structure": {"cell": {"a": 12.2, "b": 7.26, "c": 4.743, "beta": 94.5}, "sites": [["Na", "4i", 0.3145, 0, 0.2613], ["Pu", "2a", 0, 0, 0], ["O", "4i", 0.0857, 0, 0.7264], ["Cl", "8j", 0.1342, 0.2659, 0.2224]], "relaxed_in": "r²SCAN", "starting_structure": "a calculated one, made by putting other elements into a structure from the Materials Project or the Crystallography Open Database and relaxing it with the learned potential PET-OMat"}, "values": {"refractive_index_at_long_wavelengths": 1.75, "electronic_permittivity": 3.07, "refractive_index_at_589_nm": 1.8, "refractive_index_at_589_nm_by_polarisation": {"at 26° from c": 1.77, "along b": 1.82, "at 22° from a": 1.83}, "birefringence_at_long_wavelengths": 0.068, "birefringence_at_589_nm": 0.057, "abbe_number": 16, "onset_of_direct_absorption_at_1_per_μm_eV": 2.99, "onset_above_band_gap_eV": 0.16, "onset_of_direct_absorption_at_10_per_μm_eV": 3.65, "direct_absorption_at_589_nm_per_μm": 0, "efficiency_of_an_ideal_solar_cell_0.5_μm_thick_by_direct_absorption_percent": 3.9}, "ground_state": {"method": "r²SCAN", "program": "dft", "energy_above_hull_meV_per_atom": 33, "magnetic_order": "ferromagnetic", "kind_of_order_is_decided_in_this_method": false}, "notes_on_the_results": {"notes": ["Every transition is moved up by 1.37 eV, which makes the least direct gap 2.94 eV, as in HSE06. The band gap in HSE06 is 2.83 eV, and without phonons nothing is absorbed between the two.", "The transition across r²SCAN's least direct gap, at the zone-boundary point k = (0, 0, 0.5), is forbidden or nearly so: its Kane energy 2|p|²/m is under 0.01 eV. No transition at that point up to 3.0 eV higher has a mean Kane energy of 1 eV.", "Some polarisation reaches 1 per μm at 2.97 eV, and at 3.76 eV all of them do, a spread of 0.79 eV. The first polarisation lies along b and the last at 23° from c, 90° apart. In between, the strongest absorption falls back to 0.29 per μm, at 3.22 eV.", "Up to 10 eV, the mean ε₂, smoothed by 0.1 eV, has 7 peaks, of which the lowest in energy and the most prominent are 0.88 at 3.7 eV, 1.3 at 5.3 eV, 0.98 at 6.4 eV and 2.4 at 8.2 eV.", "Sunlight (AM1.5G) offers 2.9 mA/cm² above the band gap of 2.83 eV, of which a film 500 nm thick on a mirror, with no reflection at its front, absorbs 1.7 by direct transitions. With only the radiative loss of a perfect absorber with that gap, a film's efficiency would be 3.9%.", "The remaining notes are on the crystal's structure and ground state.", "The ground state's moments on plutonium are the spins alone, without the orbital moments that spin–orbit coupling brings. The real moments on plutonium, and their order, may be quite different, or they may vanish.", "The magnetic order is undecided, since the lowest states are too close to rank with confidence.", "The gap depends on the order: in r²SCAN and on the same k-points, another state, with opposed spins and no net moment, has a gap that is 0.17 eV wider."]}, "run_times": {"this_property": ["HSE06 single point with band energies, 2 runs (9 atoms, 36 k-points, bands at 5 k-points, spin-polarised): 1.9 to 2.1 min each on 16 vCPUs (Intel Xeon).", "PBEsol+U single point, 3 runs (9 atoms, 12 k-points, spin-polarised): 9 to 29 s each on 4 vCPUs (Intel Xeon), summing to 50 s.", "PBEsol+U search for the lowest filling of the orbitals (9 atoms, 12 k-points, spin-polarised, light settings): 67 s on 4 vCPUs (Intel Xeon).", "r²SCAN single point with independent-particle optics, 2 runs (9 atoms, 256 k-points, spin-polarised): 36 s (1 k-point for the optics, 28 empty bands) and 3.7 min (52 empty bands, k·p interpolation between the k-points) on 16 vCPUs (Intel Xeon).", "Together these used 2.3 vCPU-hours."]}}